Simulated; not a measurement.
{"formula": "Ga4BiAs3", "space_group": "P-43m", "property": "surface energy and work function", "of": {"face": "(1 1 0)", "terminations": ["Ga, with 2 As at 0.09 Å beneath it as cut", "Ga2BiAs, with Ga at 1.96 Å beneath it as cut"]}, "method": {"name": "r²SCAN+rVV10 on a slab", "program": "dft", "known_error": "In our r²SCAN tests, work functions were 0.2 eV too low on average and up to 0.7 (37 faces of 16 crystals), and five elements' mean surface energies within 21% of measurement; compounds' are untested."}, "notes": ["The surface stress is rough: in our test on one face of a metal, it went from 0.8 to 1.9 N/m with the mesh and the thickness.", "The cut breaks 6.3 Ga–As (2.48 Å) and 2.1 Ga–Bi (2.63 Å) bonds per nm², for the two new faces together.", "The slab's two sides differ, so its energy and stress are their means, and any pair of numbers is in the order of the terminations.", "The slab is bare and stoichiometric. A learned potential (PET-OMat) chose its cut and starting positions, from which r²SCAN+rVV10 relaxed it, with its middle held. A reconstruction may have been missed, and no other thickness was tried.", "The values leave out spin–orbit coupling."], "caution": "Some of these results are doubtful; see the notes after them.", "values": {"mean_surface_energy_J_per_m2": 0.68, "work_function_eV": null, "mean_tensile_surface_stress_averaged_over_directions_N_per_m": 0.6, "outer_atoms_move_out_from_slab_middle_A": [{"Ga": -0.46}, {"Ga": -0.53, "Bi": 0.49, "As": 0.11}]}, "structure": {"cell": {"a": 5.815}, "sites": [["Ga", "4e", 0.2615, 0.2615, 0.2615], ["Bi", "1a", 0, 0, 0], ["As", "3c", 0, 0.5, 0.5]], "relaxed_in": "r²SCAN+rVV10", "starting_structure": "a calculated one from the Materials Project", "slab": {"atoms": 24, "thickness_A": 12.3, "surface_cell": {"a": 5.82, "b": 8.22, "gamma": 90.0}}}, "ground_state": {"method": "r²SCAN+rVV10", "program": "dft", "energy_above_hull_meV_per_atom": 57, "magnetic_order": "none"}, "notes_on_the_results": {"notes": ["The crystal has next to no gap, but the slab has one of 0.72 eV, and its Fermi level is taken at the middle of that. So its levels are unreliable, and aren't given as values.", "The remaining notes are on the crystal's structure and ground state.", "The ground state's bands, in r²SCAN+rVV10, touch or overlap only slightly, and that functional can close a real gap."]}, "run_times": {"this_property": ["The learned potential PET-OMat, first guess at the structure, which DFT may not use (8 atoms): 9 s on 4 vCPUs (Intel Xeon).", "The learned potential PET-OMat, screening and relaxations of candidate slabs, 3 runs (at most 112 atoms): from 66 s (1 face) to 3.8 min (9 faces) on 16 vCPUs, summing to 6.0 min.", "r²SCAN+rVV10 relaxation in a fixed cell (24 atoms, 35 k-points, cell with vacuum, 5 steps): 5 s on one H100 GPU.", "r²SCAN+rVV10 relaxation in a fixed cell, 2 runs (cell with vacuum): 4.5 min (48 atoms, 28 k-points, 9 steps) and 4.5 min (64 atoms, 15 k-points, 6 steps) on 16 vCPUs (AMD EPYC).", "r²SCAN+rVV10 single point, 2 runs: 2.1 min (8 atoms, 1,120 k-points) and 4.2 min (24 atoms, 70 k-points, cell with vacuum) on 4 vCPUs (Intel Xeon Platinum 8488C).", "r²SCAN+rVV10 single point, 4 runs: from 56 s (16 atoms, 600 k-points) to 4.8 min (64 atoms, 28 k-points, cell with vacuum) on 16 vCPUs, summing to 9.6 min.", "r²SCAN+rVV10 single point with band energies, 2 runs (cell with vacuum): 2.2 min (24 atoms, 70 k-points, bands at 22 k-points) and 3.0 min (48 atoms, 50 k-points, bands at 18 k-points) on 16 vCPUs.", "Together these used 8.4 vCPU-hours and 5 s of an H100.", "These runs were for 3 cuts of its faces together."]}}